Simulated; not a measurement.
{"material": "amorphous Hf₅₈Sc₂₃Si₁₄Al₅ oxynitride with 50% N", "nominal_atomic_percent": {"Al": 2.01, "Hf": 23.31, "N": 29.9, "O": 29.9, "Sc": 9.24, "Si": 5.63}, "how_its_cells_were_made": "The learned potential PET-MAD-S 1.6 cooled 6 melts of about 98 atoms (starting temperature 4200 to 4500 K) at 93 to 99 K/ps, with its pressure corrected to DFT's, to 45% of their starting temperature, and then to 300 K in a few ps. VASP, in r²SCAN+rVV10 without spin, then relaxed each glass's atoms and volume at 0 K. Springs kept the hot anions from pairing. So fast a quench leaves more disorder than a real glass has, and the composition may really crystallise or unmix.", "cell": "Number 3 of 6. One cell's values scatter about the glass's.", "atoms_in_the_cell": {"Al": 2, "Hf": 23, "N": 29, "O": 29, "Sc": 9, "Si": 5}, "structure": {"method": "A learned potential's quench, last relaxed in r²SCAN+rVV10 by our DFT code.", "cubic_cell_side_angstrom": 10.669, "positions_angstrom": {"Al": [[3.18, 6.04, 0.77], [10.44, 4.93, 5.64]], "Hf": [[1.0, 1.46, 3.27], [9.85, 4.46, 2.79], [8.45, 5.19, 10.14], [5.0, 6.1, 3.36], [6.33, 10.14, 0.77], [0.67, 10.34, 0.85], [3.85, 1.32, 5.79], [8.66, 9.41, 9.57], [6.9, 3.77, 8.03], [1.05, 3.26, 0.13], [8.99, 10.25, 4.03], [6.31, 3.63, 1.23], [10.05, 7.58, 7.54], [0.78, 10.63, 8.43], [9.66, 1.84, 6.25], [4.1, 1.3, 2.52], [8.07, 7.14, 1.84], [0.42, 7.36, 3.13], [9.08, 1.98, 9.51], [6.44, 7.33, 7.53], [7.84, 6.91, 4.88], [0.56, 7.04, 10.55], [4.3, 9.6, 8.07]], "N": [[4.8, 10.1, 2.12], [0.38, 9.25, 6.9], [7.43, 10.66, 2.67], [5.24, 8.0, 8.92], [2.23, 0.35, 2.06], [5.21, 1.03, 4.31], [2.82, 10.28, 5.92], [7.44, 3.28, 9.97], [1.3, 8.23, 1.47], [7.02, 5.68, 8.66], [9.41, 6.36, 6.1], [7.05, 5.57, 0.94], [0.55, 5.44, 3.99], [0.16, 0.44, 4.91], [1.49, 8.53, 4.39], [9.91, 6.11, 1.42], [2.48, 3.23, 9.14], [10.02, 0.49, 2.24], [8.09, 1.01, 5.32], [8.11, 0.57, 0.12], [9.11, 0.45, 8.11], [6.03, 6.3, 5.66], [10.66, 9.17, 9.83], [8.12, 8.53, 7.8], [7.35, 8.42, 0.36], [0.38, 1.32, 10.22], [0.8, 3.24, 2.23], [5.6, 4.01, 3.12], [3.64, 5.55, 7.99]], "O": [[6.04, 3.33, 6.13], [8.08, 2.64, 2.12], [3.1, 3.15, 6.47], [4.81, 0.95, 7.52], [2.77, 2.27, 3.99], [6.6, 7.5, 3.18], [2.73, 0.01, 9.06], [4.38, 4.94, 10.58], [8.78, 3.11, 7.62], [0.84, 4.32, 6.89], [4.87, 2.11, 0.81], [8.27, 5.53, 3.53], [1.64, 5.27, 0.26], [3.19, 5.41, 2.42], [5.0, 3.32, 8.68], [3.47, 5.75, 4.87], [0.94, 1.8, 7.35], [4.45, 7.2, 1.43], [1.06, 6.67, 8.42], [9.45, 6.86, 9.48], [7.72, 9.03, 5.08], [2.8, 7.26, 10.06], [9.78, 3.39, 4.87], [10.04, 3.86, 10.07], [4.3, 8.19, 3.9], [5.59, 9.24, 6.51], [5.36, 10.56, 9.74], [9.3, 8.21, 3.3], [3.0, 8.08, 7.46]], "Sc": [[3.2, 8.86, 2.31], [3.15, 7.93, 5.43], [6.66, 2.52, 4.42], [5.73, 6.86, 10.46], [2.27, 4.35, 3.73], [4.57, 4.82, 6.23], [5.86, 9.66, 3.94], [7.43, 10.25, 6.75], [4.21, 1.51, 9.42]], "Si": [[2.69, 6.86, 8.47], [8.45, 1.01, 1.74], [1.19, 9.83, 5.52], [3.82, 4.34, 9.14], [1.81, 3.2, 7.5]]}}, "density": {"method": "The volume that VASP's r²SCAN+rVV10 gave after the learned potential's quench.", "known_error": "It was 4% from the measured density (root mean square) in 45 oxide glasses and dense films.", "g_per_cm3": 7.62}, "thermal_conductivity": {"method": "Calculated by the harmonic theory of Allen and Feldman, in r²SCAN+rVV10 without spin, by our plane-wave PAW DFT code. That relaxed the cell's atoms again at its volume, to 0.003 eV/Å, and found its force constants by perturbation theory, at 500 eV and Γ. They were interpolated to 4×4×4 wavevectors, with the long-ranged forces of the Born charges. A mode's diffusivity sums its couplings to the others by the heat flux, and we gave that sum's delta function a Gaussian's standard deviation of 1.3 meV, which is four spacings of the lower half of the modes. The modes have Bose–Einstein statistics, and the structure is frozen at every temperature. Anharmonicity, the long free paths of sound waves, any electrons' heat and a film's interfaces are left out.", "known_error": "It usually reads low, and it failed its check on films. For about 55 bulk oxide glasses at room temperature, it gave a median 0.8 of the measured value, and 0.65 to 1.1 for eight in ten. About a quarter of those were measured as diffusivities, which we multiplied by our own heat capacities. For 19 oxide and nitride films the median was 0.8 too, but that range was 0.5 to 1.6, and it predicted the changes between one laboratory's films no better than assuming none. In–Zn and In–Ga–Zn oxides read 0.45 to 0.75, and no oxide of Hf or Zr could be checked. Other temperatures are nearly unchecked, and the cold values can be much lower still, as Si₃N₄'s was at 100 K.", "at_300_k_w_per_m_k": 0.769, "along_x_y_and_z_at_300_k_w_per_m_k": [0.725, 0.764, 0.819], "by_temperature_w_per_m_k": {"100 K": 0.38, "150 K": 0.52, "200 K": 0.629, "250 K": 0.71, "300 K": 0.769, "400 K": 0.845, "500 K": 0.888, "600 K": 0.915}}, "dielectric_response": {"method": "Perturbation theory in r²SCAN+rVV10 by our DFT code, on a shifted 2×2×2 mesh, with the ions' part from the harmonic modes at Γ. One soft mode can dominate that part in a cell.", "known_error": "These weren't themselves checked against measurements. In 356 oxide cells both constants were a median 2% above those of a method in VASP, whose static constant erred by about 25% against measured oxides. That one was 1.6 to 1.8 times too high for five of nine films with much La or Zr, and only 0.4 to 0.6 of the four highest measured constants, those of Nb₂O₅, SrTa₂O₆, LaLuO₃ and a bismuth borate.", "electronic_dielectric_constant": 5.5, "static_dielectric_constant": 21.7, "mean_born_charges_e": {"Al": 3.02, "Hf": 4.68, "N": -3.15, "O": -2.54, "Sc": 3.8, "Si": 3.49}}, "run_times": ["r²SCAN+rVV10 relaxation, perturbation theory with a field and Allen–Feldman sums in our DFT code (97 atoms): 656 s on 16 vCPUs (AMD EPYC)."]}